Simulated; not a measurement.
{"formula": "Eu2O2(SO4)", "space_group": "C2/c", "property": "the elastic constants, and the bulk, shear and Young's moduli, in a hybrid", "method": {"name": "small strains in a hybrid, starting from the crystal as relaxed in B3LYP", "program": "dft", "run_in": "B3LYP", "as_run": ["The DFT code strained the relaxed crystal in B3LYP. Its stresses aren't corrected for its coarse k-mesh, since r²SCAN may not hold this insulator's state."], "in_general": "The crystal is strained slightly along each independent direction, in the hybrid that relaxed it and its own magnetic order. Each cell's atoms are relaxed on a coarse k-mesh, and r²SCAN's change of stress on a fine one corrects for that, except in a magnetic or correlated insulator, or where a strain nearly closes r²SCAN's gap. The moduli are Hill's means at 0 K. The DFT code relaxes the crystal and each strained cell's atoms, and gives the stresses. Our own scripts combine them and fit the constants."}, "caution": "Some of these results are doubtful; see the notes after them.", "structure": {"cell": {"a": 13.974, "b": 4.217, "c": 8.19, "beta": 107.48}, "sites": [["Eu", "8f", 0.1695, 0.0069, 0.0838], ["S", "4e", 0, 0.4448, 0.25], ["O", "8f", 0.0003, 0.2367, 0.3967], ["O", "8f", 0.0911, 0.3591, 0.7961], ["O", "8f", 0.2466, 0.4835, 0.6235]], "relaxed_in": "B3LYP", "starting_structure": "a measured one from the Crystallography Open Database"}, "values": {"bulk_modulus_in_GPa": 114, "shear_modulus_in_GPa": 45, "Young's_modulus_in_GPa": 119}, "notes_on_the_results": {"notes": ["The DFT code strained the relaxed crystal in B3LYP. Its stresses aren't corrected for its coarse k-mesh, since r²SCAN may not hold this insulator's state.", "Elastic constants in GPa (atoms relaxed under strains of about 1%, x along a and y in the plane of a and b): C₁₁ = 163, C₁₂ = 92.0, C₁₃ = 82.3, C₂₂ = 183, C₂₃ = 77.3, C₃₃ = 180, C₄₄ = 68.6, C₅₅ = 39.8, C₆₆ = 33.7, C₁₅ = −3.9, C₂₅ = 8.0, C₃₅ = 0.1, C₄₆ = −4.6.", "A polycrystal, by Hill's mean: bulk modulus 114 GPa, shear modulus 44.9 GPa, Young's modulus 119 GPa, Poisson's ratio 0.33."]}, "run_times": {"this_calculation": ["B3LYP relaxation in a fixed cell for the elastic constants, 9 runs (18 atoms, 60 k-points, spin-polarised): from 1.7 min (5 steps) to 9.7 min (6 steps) on 16 vCPUs, summing to 46 min."]}}